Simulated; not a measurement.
{"conductor": "Ni2Al3 (D513)", "space_group": "P-3m1 (164)", "shape": "a free-standing wire along [2-1-10]", "atoms_in_the_bare_cut's_repeat": "Al16Ni11", "nominal_diameter_nm_at_r²SCAN's_lattice": 1.08, "series": ["The wires of Ni2Al3 (D513) along [2-1-10]", "Conductors' bare wires of about 1.25 nm in diameter"], "about": "The ballistic conductance counts the channels that are open along the current, with the atoms at rest. It's the most that this perfect periodic structure could pass, with ideal contacts, and isn't a resistivity: a real line conducts far less once it's longer than a mean free path, and roughness can scatter its surface's states most.", "method": "Plane-wave PAW DFT in VASP, in r²SCAN, PBEsol and RPBE, at 450 eV, with the datasets Al and Ni, about 11 Å of vacuum and no dipole correction. The structure is r²SCAN's, and in PBEsol and RPBE it's scaled evenly to that method's own bulk volume, without being relaxed again. The self-consistent run, which gives the work function, has a Gaussian smearing of 0.06 eV, and k-points that span 60 Å or more. In its fixed potential we took the bands and their slopes at 48 k-points in r²SCAN, on a mesh that is 3 times as fine near the Fermi level. Our own script then continued each level linearly across its cell of that mesh, found the chemical potential at 300 K, and averaged the number of open channels over the electrons' energies. The bulk's values are calculated likewise, along the same direction. The nominal diameter and cross-section are those of a cylinder that holds the conductor's atoms at the bulk's mean volume for an atom. The excess energy is at 0 K, over as much of the bulk crystal as its atoms make, with the rest as Ni metal. That is a lower bound, as the conductor may form a richer compound before it can stand beside that element. 1 fΩ m² is 10⁻¹⁵ Ω m², and one quantum is 77.5 µS.", "structure_found_by": "Of the round cuts of about this diameter through the crystal, we took the one that breaks the fewest bonds for its girth and keeps near the formula, by a count of bonds and not by DFT. It keeps r²SCAN's bulk lattice along its axis, in the shortest repeat. PBEsol relaxed all its atoms, both as cut and from a shaken start with no symmetry. The shaken one ended no lower, to within 8 meV, so r²SCAN then relaxed the other. Longer repeats and other packings weren't searched, so it needn't be the lowest form, and a real wire might reconstruct or break up. r²SCAN's relaxation has 0.1 eV of smearing, and k-points that span 80 Å or more. With those it also tried a start with parallel moments and one with mixed signs. No moment of 0.1 μB stayed that lowers the cell by 3 meV, so the final runs start with no spin. r²SCAN was also searched again with its final run's settings, from parallel and mixed moments, and the lowest settled state is taken if it's over 3 meV lower, in that method alone and with no further relaxation.", "tests": "Our sums gave free electrons' exact conductance within 1% in one, two and three dimensions, but they can miscount at a node or a small gap, usually upwards, unless the mesh there is very fine. Several metals' bulk conductances are within about 1% of those that a second code, our DFT code, gave by another method, and CoSi's and CuAl2's within 3%. A finer mesh moved most tested bulks' by at most about 1%. In six wires, of Cu, Ru, Mo, NiAl, CoSi and NbAs, a cutoff of 600 eV, 5 Å more vacuum or denser k-points in the self-consistent run moved r²SCAN's conductance by at most 1.3%, its excess energy by 0.2% and its work function by 0.09 eV (2%). Two other settings matter more. ", "lab_check": "The conductance hasn't been checked against measurements. The work functions missed our check, on 24 clean faces of ten elements, in films of 1.5 nm or more, against Derry, Kern and Worth's recommended values (as arXiv:1902.07811 quotes them). On average r²SCAN's were 0.28 eV (5.9%) off, PBEsol's 0.20 eV (4.2%) and RPBE's 0.41 eV (8.7%), mostly too low, where our mark was 5%. Their changes between faces were 38 to 43% off, against a mark of 35%, though about 89% had the right sign.", "results": {"r²SCAN": {"ballistic_conductance_along": {"[2-1-10]": {"in_quanta_of_2e2_over_h": 6.14, "per_area_of_the_cross_section_per_fOhm_m2": 0.523, "the_bulk's_per_fOhm_m2": 0.569, "over_the_bulk's": 0.919, "quanta_with_the_chemical_potential_shifted_by_eV": {"-0.2": 6.52, "-0.1": 5.84, "+0.1": 6.44, "+0.2": 5.46}, "conductivity_over_the_bulk's_if_all_states_had_one_lifetime": 0.547}}, "density_of_states_at_the_chemical_potential_per_eV_and_atom_of_the_conductor": 0.431, "the_bulk's_density_of_states": 0.245, "work_function_eV": 4.18, "excess_energy_eV_per_atom": 0.671, "excess_energy_per_nominal_surface_J_m2": 2.14}, "PBEsol": {"lengths_scaled_by": 1.0001, "ballistic_conductance_along": {"[2-1-10]": {"in_quanta_of_2e2_over_h": 6.25, "per_area_of_the_cross_section_per_fOhm_m2": 0.532, "the_bulk's_per_fOhm_m2": 0.596, "over_the_bulk's": 0.892, "quanta_with_the_chemical_potential_shifted_by_eV": {"-0.2": 6.95, "-0.1": 5.65, "+0.1": 6.34, "+0.2": 5.7}, "conductivity_over_the_bulk's_if_all_states_had_one_lifetime": 0.496}}, "density_of_states_at_the_chemical_potential_per_eV_and_atom_of_the_conductor": 0.521, "the_bulk's_density_of_states": 0.273, "work_function_eV": 4.19, "excess_energy_eV_per_atom": 0.67, "excess_energy_per_nominal_surface_J_m2": 2.14}, "RPBE": {"lengths_scaled_by": 1.017, "ballistic_conductance_along": {"[2-1-10]": {"in_quanta_of_2e2_over_h": 6.18, "per_area_of_the_cross_section_per_fOhm_m2": 0.509, "the_bulk's_per_fOhm_m2": 0.576, "over_the_bulk's": 0.883, "quanta_with_the_chemical_potential_shifted_by_eV": {"-0.2": 7.08, "-0.1": 5.76, "+0.1": 6.19, "+0.2": 5.96}, "conductivity_over_the_bulk's_if_all_states_had_one_lifetime": 0.493}}, "density_of_states_at_the_chemical_potential_per_eV_and_atom_of_the_conductor": 0.537, "the_bulk's_density_of_states": 0.286, "work_function_eV": 4.07, "excess_energy_eV_per_atom": 0.568, "excess_energy_per_nominal_surface_J_m2": 1.75}}, "agreement_on_the_conductance_per_area": {"[2-1-10]": {"range_across_methods_as_percent_of_their_mean": 4, "it_is": "below the bulk's in every method"}}, "inside_the_wire": {"about": "In r²SCAN. The shares of the conductance along [2-1-10] weigh each state by its projections on the atoms' spheres, which favour d orbitals.", "a_bond_joins_atoms_of_the_ideal_cut_within_A": 2.91, "percent_of_the_bulk's_bonds_lost": 21, "mean_change_in_a_bond's_length_percent": -1.0, "widest_distance_across_between_nuclei_A": 9.7, "percent_of_atoms_that_lost_a_bond": 70, "percent_of_the_conductance_on_those": 78}, "structure_in_r²SCAN": {"repeat_A": [[4.0005, 0.0, 0.0]], "currents'_directions": {"[2-1-10]": [1.0, 0.0, 0.0]}, "atoms_A": [["Al", 2.0, 5.653, 8.755], ["Al", 0.0, 6.826, 10.235], ["Ni", 2.0, 5.716, 11.161], ["Al", 2.0, 3.432, 10.255], ["Ni", 0.0, 6.766, 7.834], ["Al", 0.0, 4.567, 11.871], ["Al", 0.0, 4.446, 7.095], ["Ni", 2.0, 3.308, 7.907], ["Ni", 2.0, 5.621, 6.359], ["Al", 0.0, 2.177, 8.841], ["Ni", 0.0, 6.776, 12.622], ["Al", 2.0, 8.051, 12.274], ["Al", 2.0, 7.92, 6.96], ["Ni", 0.0, 2.197, 11.242], ["Ni", 2.0, 3.352, 12.69], ["Al", 0.0, 9.128, 8.776], ["Ni", 0.0, 8.976, 11.229], ["Al", 2.0, 5.648, 13.551], ["Al", 0.0, 6.674, 5.461], ["Ni", 0.0, 2.174, 6.49], ["Al", 2.0, 3.387, 5.487], ["Ni", 0.0, 8.999, 6.454], ["Al", 2.0, 9.881, 10.295], ["Al", 2.0, 1.133, 11.649], ["Al", 2.0, 1.073, 6.744], ["Ni", 2.0, 10.04, 7.867], ["Al", 0.0, 2.556, 13.598]]}, "run_times": ["r²SCAN relaxation of a bulk crystal, in VASP, 4 runs (1 to 5 atoms): 54 to 247 s each on 16 vCPUs (AMD EPYC, Intel Xeon).", "r²SCAN bands of a bulk crystal, in VASP (5 atoms): 416 s on 32 vCPUs (AMD EPYC).", "PBEsol relaxation of a bulk crystal, in VASP, 4 runs (1 to 5 atoms): 11 to 65 s each on 16 vCPUs (AMD EPYC, Intel Xeon).", "PBEsol bands of a bulk crystal, in VASP (5 atoms): 139 s on 32 vCPUs (AMD EPYC).", "RPBE relaxation of a bulk crystal, in VASP, 4 runs (1 to 5 atoms): 16 to 54 s each on 16 vCPUs (AMD EPYC, Intel Xeon).", "RPBE bands of a bulk crystal, in VASP (5 atoms): 192 s on 32 vCPUs (AMD EPYC).", "PBEsol relaxation of a wire, in VASP, 2 runs (27 atoms): 319 to 390 s each on 32 vCPUs (AMD EPYC).", "r²SCAN relaxation of a wire, in VASP (27 atoms): 650 s on 32 vCPUs (AMD EPYC).", "r²SCAN single point of a wire, in VASP, 4 runs (27 atoms): 712 to 1,973 s each on 32 vCPUs (AMD EPYC).", "r²SCAN bands of a wire, in VASP (27 atoms): 2,161 s on 32 vCPUs (AMD EPYC).", "r²SCAN single point of a bulk crystal, in VASP, 2 runs (1 to 5 atoms): 51 to 537 s each on 16 vCPUs (AMD EPYC).", "PBEsol bands of a wire, in VASP (27 atoms): 1,025 s on 32 vCPUs (AMD EPYC).", "PBEsol single point of a bulk crystal, in VASP, 2 runs (1 to 5 atoms): 25 to 163 s each on 16 vCPUs (AMD EPYC).", "RPBE bands of a wire, in VASP (27 atoms): 931 s on 32 vCPUs (AMD EPYC).", "RPBE single point of a bulk crystal, in VASP, 2 runs (1 to 5 atoms): 23 to 246 s each on 16 vCPUs (Intel Xeon)."]}